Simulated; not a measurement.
{"formula": "Y8Si3Te3Se", "space_group": "R-3m", "property": "electric field gradients and quadrupole couplings", "method": {"name": "r²SCAN+rVV10", "program": "dft", "known_error": "In our tests on 74 crystals, 83 quadrupole couplings of various elements lay typically 10% from the measured ones, and within 25% four times in five, though small ones can be far off."}, "notes": ["The gradients are for atoms at rest. Vzz is the tensor's principal value of largest size. A site's number counts its element's sites in the structure's order.", "Spin–orbit coupling is left out, which can move the gradients at and beside Te. In our tests it moved some heavy elements' by next to nothing, and Bi's in Bi₂Se₃ by over half."], "caution": "Some of these results are doubtful; see the notes after them.", "structure": {"cell": {"a": 8.351, "c": 20.799}, "sites": [["Y", "6c", 0, 0, 0.2397], ["Y", "18h", 0.16, 0.84, 0.0914], ["Si", "9d", 0.5, 0, 0.5], ["Te", "9e", 0.5, 0, 0], ["Se", "3b", 0, 0, 0.5]], "relaxed_in": "r²SCAN+rVV10", "starting_structure": "a calculated one from the Alexandria database"}, "values": {"sites": {"Y1": {"Vzz_1e21_V_per_m2": 0.47, "asymmetry": 0.0}, "Y2": {"Vzz_1e21_V_per_m2": 6.71, "asymmetry": 0.12}, "Si": {"Vzz_1e21_V_per_m2": 0.47, "asymmetry": 0.72}, "Te": {"Vzz_1e21_V_per_m2": -4.55, "asymmetry": 0.32}, "Se": {"Vzz_1e21_V_per_m2": 0.39, "asymmetry": 0.0, "Vzz_axis": "along c"}}}, "ground_state": {"method": "r²SCAN+rVV10", "program": "dft", "energy_above_hull_meV_per_atom": 72, "magnetic_order": "none"}, "notes_on_the_results": {"notes": ["By Löwdin's projections, Se's p orbital along the axis of Vzz holds 1.59 electrons, and the two across it 1.57 each on average. These counts move charge from anions to cations, so they compare only between sites with like neighbours, and to about 0.03 electron. In our tests an imbalance of under 0.2 electron followed the gradient poorly.", "At Y1, Y2, Si and Te, a coarser mesh of k-points may change the gradient by up to a quarter, or by 0.04 × 10²¹ V/m² where it is small."]}, "run_times": {"this_property": ["r²SCAN+rVV10 single point with electric field gradients, 2 runs (15 atoms): 15 s (6×6×6 k-mesh) and 18 s (8×8×8 k-mesh) on 16 vCPUs (AMD EPYC).", "r²SCAN+rVV10 single point (15 atoms, 6×6×6 k-mesh): 18 s on 16 vCPUs (AMD EPYC).", "Together these used 14 vCPU-minutes."]}}